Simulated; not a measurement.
{"formula": "Yb2YTaO7", "space_group": "Cmcm", "property": "Bader charges", "method": {"name": "r²SCAN, with Bader's analysis of the density", "program": "our DFT code", "known_error": "In our tests on over 100 crystals, our DFT code's and VASP's mean charges of an element differed by 0.01 e in the median, and by about 0.3 e at most, in perchlorates, where our DFT code's match a calculation with all the electrons."}, "notes": ["Sites are numbered by element in the order of the structure's list, and are given only where an element's atoms differ by 0.05 e or more.", "A Bader charge is not an oxidation state: in a salt it's usually smaller, and in an alloy it also counts how the atoms share the space.", "Our own script averages the atoms' charges, and gives any maximum of the density on a bond between two like atoms of a non-metal or metalloid to those atoms.", "The values leave out spin–orbit coupling.", "The remaining notes are on the crystal's structure and ground state.", "r²SCAN binds trivalent Yb too weakly, by about 0.6 eV for each Yb atom beyond its usual error, and divalent YbCl₂ by 0.4, in our tests against measurement. It also puts Yb's filled 4f levels too high, which narrows the gap of a compound of divalent Yb or closes it.", "Beside the open 4f shell of trivalent Ce, Eu or Yb, the gap in r²SCAN usually opens at the 4f levels, and was 4 to 8 times too narrow in our tests on five oxides.", "With spin–orbit coupling a gap in r²SCAN is usually too narrow, so it needn't be nearer the real one than the gap without.", "r²SCAN can choose the wrong magnetic order, or give one to a crystal that really has none."], "caution": "The crystal's structure or ground state is in some doubt; see the notes after the results.", "values": {"mean_charges_e": {"Yb": 2.16, "Y": 2.28, "Ta": 3.04, "O": -1.38}, "charges_of_unlike_sites_e": {"O1": -1.39, "O2": -1.36, "O3": -1.44, "O4": -1.36}, "mean_basin_volumes_Å3": {"Yb": 12.0, "Y": 12.7, "Ta": 8.9, "O": 13.6}}, "structure": {"cell": {"a": 7.3, "b": 10.392, "c": 7.432}, "sites": [["Yb", "8g", 0.2335, 0.2663, 0.25], ["Y", "4a", 0, 0, 0], ["Ta", "4b", 0, 0.5, 0], ["O", "4c", 0, 0.1402, 0.25], ["O", "4c", 0, 0.4322, 0.25], ["O", "4c", 0, 0.8689, 0.25], ["O", "16h", 0.1996, 0.3746, 0.533]], "relaxed_in": "r²SCAN", "starting_structure": "a guess, made by putting other elements into another crystal's structure, and relaxing or resizing it with learned potentials"}, "ground_state": {"method": "r²SCAN", "program": "our DFT code", "energy_above_hull_meV_per_atom": 0, "magnetic_order": "antiferromagnetic", "kind_of_order_is_decided_in_this_method": false}, "notes_on_the_results": {"notes": ["The remaining notes are on the crystal's structure and ground state.", "The magnetic order is undecided, since the lowest states are too close to rank with confidence.", "The gap depends on the order: in r²SCAN and on the same k-points, another state, with a net moment of 1.0 μB per formula unit, has a gap that is 0.13 eV narrower."]}, "run_times": {"this_property": ["Our DFT code, r²SCAN single point with Bader charges (22 atoms, 144 k-points, spin-polarised): 2.6 min on 16 vCPUs (Intel Xeon)."]}}